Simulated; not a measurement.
{"formula": "Cs2AgBiBr6", "space_group": "Fm-3m", "property": "the elastic constants, and the bulk, shear and Young's moduli, in a hybrid", "method": {"name": "small strains in a hybrid, starting from the crystal as relaxed in B3LYP", "program": "dft", "run_in": "B3LYP", "as_run": ["The DFT code strained the relaxed crystal in B3LYP. Its stresses are corrected for a coarse k-mesh by runs of r²SCAN."], "in_general": "The crystal is strained slightly along each independent direction, in the hybrid that relaxed it and its own magnetic order. Each cell's atoms are relaxed on a coarse k-mesh, and r²SCAN's change of stress on a fine one corrects for that, except in a magnetic or correlated insulator, or where a strain nearly closes r²SCAN's gap. The moduli are Hill's means at 0 K. The DFT code relaxes the crystal and each strained cell's atoms, and gives the stresses. Our own scripts combine them and fit the constants."}, "notes": ["The DFT code strained the relaxed crystal in B3LYP. Its stresses are corrected for a coarse k-mesh by runs of r²SCAN."], "structure": {"cell": {"a": 11.646}, "sites": [["Cs", "8c", 0.25, 0.25, 0.25], ["Ag", "4a", 0, 0, 0], ["Bi", "4b", 0.5, 0.5, 0.5], ["Br", "24e", 0.2514, 0, 0]], "relaxed_in": "B3LYP", "starting_structure": "a calculated one from the Materials Project"}, "values": {"bulk_modulus_in_GPa": 18, "shear_modulus_in_GPa": 6, "Young's_modulus_in_GPa": 17}, "notes_on_the_results": {"notes": ["Elastic constants in GPa (atoms relaxed under strains of about 1%): C₁₁ = 26.1, C₁₂ = 14.2, C₄₄ = 6.3.", "A polycrystal, by Hill's mean: bulk modulus 18.2 GPa, shear modulus 6.2 GPa, Young's modulus 16.6 GPa, Poisson's ratio 0.35.", "Held at the hybrid's lattice and not its own, and with its atoms relaxed, r²SCAN gives a bulk modulus of 15.0 GPa and a shear modulus of 5.7 GPa."]}, "run_times": {"this_calculation": ["r²SCAN relaxation in a fixed cell for the elastic constants (10 atoms, 4×4×4 k-mesh, 3 steps): 12 s on 4 vCPUs (AMD EPYC).", "r²SCAN relaxation in a fixed cell for the elastic constants, 2 runs (10 atoms, 4×4×4 k-mesh): 11 s (4 steps) and 14 s (5 steps) on 16 vCPUs (AMD EPYC).", "B3LYP relaxation in a fixed cell for the elastic constants, 2 runs (10 atoms, 16 k-points, 3 steps): 95 s to 4.2 min each on 16 vCPUs.", "r²SCAN single point for the elastic constants, 4 runs (10 atoms): from 4 s (16 k-points) to 9 s (4×4×4 k-mesh) on 4 vCPUs (AMD EPYC), summing to 24 s.", "Together these used 1.7 vCPU-hours."]}}